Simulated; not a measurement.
{"formula": "Sr2ScO3Br", "space_group": "P4/nmm", "property": "spin–orbit splittings at the band edges", "method": {"name": "r²SCAN with spin–orbit coupling", "program": "dft", "known_error": "In our tests on 11 semiconductors with no atom heavier than tellurium, r²SCAN's split-off energies were typically 5% under the measured ones (in Carrier and Wei, arXiv:cond-mat/0403409), while its gaps are usually too narrow, and its spin splittings have had only one test against measurement (Sakano et al., arXiv:1205.3005)."}, "notes": ["The bands, and so the gap, were made self-consistent with spin–orbit coupling, with no atom moved.", "The crystal has an inversion, which with time reversal keeps every level twofold, so no band's spins are split.", "Coordinates of k are in the reciprocal axes of the conventional cell.", "The remaining notes are on the crystal's structure and ground state.", "The gap in r²SCAN+rVV10 is typically 20 to 30% too narrow, by our tests."], "caution": "The crystal's structure or ground state is in some doubt; see the notes after the results.", "structure": {"origin_choice": 2, "cell": {"a": 4.083, "c": 14.676}, "sites": [["Sr", "2c", 0.25, 0.25, 0.0921], ["Sr", "2c", 0.25, 0.25, 0.3323], ["Sc", "2c", 0.25, 0.25, 0.7953], ["O", "2c", 0.25, 0.25, 0.9293], ["O", "4f", 0.75, 0.25, 0.2264], ["Br", "2c", 0.25, 0.25, 0.5802]], "relaxed_in": "r²SCAN+rVV10", "starting_structure": "a calculated one, made by putting other elements into a structure from the Materials Project or the Crystallography Open Database and relaxing it with the learned potential PET-OMat"}, "values": {"r²SCAN_gap_without_the_coupling_eV": 4.67, "r²SCAN_gap_with_the_coupling_eV": 4.67, "valence_top_at": "near k = (0.5, 0.5, 0.33)", "conduction_bottom_at": "Γ", "valence_spin_splitting_meV": 0, "valence_spin_splitting_coefficient_α_eV_Å": 0, "conduction_spin_splitting_meV": 0, "conduction_spin_splitting_coefficient_α_eV_Å": 0}, "ground_state": {"method": "r²SCAN+rVV10", "program": "dft", "energy_above_hull_meV_per_atom": 0, "magnetic_order": "none"}, "notes_on_the_results": {"notes": ["Without the coupling, neither edge is a threefold level that lies clear of the other bands, so no split-off energy is given.", "The remaining notes are on the crystal's structure and ground state.", "The crystal's strongest bonds, judged by their lengths, formed layers before its relaxation, and now form a three-dimensional network."]}, "run_times": {"this_property": ["r²SCAN single point, 2 runs (14 atoms): 5 s (36 k-points) and 11 s (243 k-points) on 4 vCPUs (AMD EPYC).", "r²SCAN single point with band energies, 2 runs (14 atoms, 36 k-points): 8 s (bands at 13 k-points) and 14 s (bands at 43 k-points) on 4 vCPUs.", "r²SCAN+SOC single point with band energies (14 atoms, 36 k-points, with a search for the band edges over many further k-points): 9 s on 16 vCPUs (Intel Xeon).", "Together these used 4.9 vCPU-minutes."]}}